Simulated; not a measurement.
{"formula": "BaCu2O2", "space_group": "I4_1/amd", "property": "point defect", "of": {"defect": "interstitial H"}, "method": {"name": "r²SCAN supercell at one k-point, searched from several starting structures in PBEsol, corrected for its size, and set against HSE06's band edges", "program": "VASP 6.6.1, with our DFT code for the band edges and the permittivity, and pydefect 0.10.1 for the correction", "known_error": "Hydrogen's levels were 0.07 eV from measured ones on average in eight semiconductors; formation energies were 0.5 eV off for Schottky and Frenkel pairs, nearly all in halides, and a like calculation of neutral oxygen vacancies was 0.8 eV off."}, "notes": ["Charges from +1 to −1 were calculated, in a supercell of 50 atoms whose images lie 10.0 Å apart. There, at one mean-value k-point, away from Γ, VASP relaxed ten defect structures with PBEsol, and then, with r²SCAN, the best at each charge that the defect held. A relaxation stops, often at its first step in the second functional, once it is predicted to gain under 4 meV more in the first or 8 meV in the second, and that gain is counted. One that runs out of steps may have up to 50 meV left. The size correction (after Kumagai and Oba) uses a static permittivity of 11.0 to 16.5 by axis.", "H₂ and O₂ are taken as no richer than at 1000 K and 1 bar, and all else is at 0 K. Steam and hydrogen's other gaseous compounds are counted only as solids at 0 K, so in a crystal that hydrogen reduces easily the true formation energy is higher.", "The remaining notes are on the crystal's structure and ground state.", "r²SCAN puts Cu's and Ag's filled d levels too high, so such a compound's gap is typically 0.8 to 1.5 eV too narrow, and can close."], "caution": "Some of these results are doubtful; see the notes after them.", "structure": {"origin_choice": 2, "cell": {"a": 5.729, "c": 10.033}, "sites": [["Ba", "4a", 0, 0.75, 0.125], ["Cu", "8d", 0, 0, 0.5], ["O", "8e", 0, 0.25, 0.1372]], "relaxed_in": "r²SCAN", "starting_structure": "a measured one from the Crystallography Open Database"}, "values": {"host_band_gap_eV": 2.58, "stable_charges": [1, 0, -1], "transition_levels": [{"charges": "+1/0", "above_valence_band_eV": 1.72, "below_conduction_band_eV": 0.86}, {"charges": "0/-1", "above_valence_band_eV": 1.94, "below_conduction_band_eV": 0.65}], "formation_energy_with_fermi_level_at_valence_band_top_eV": {"+1": 0.47, "0": 2.2, "-1": 4.13}, "formation_energy_with_fermi_level_in_mid_gap_eV": 1.77, "growth_for_these_energies": {"favours_the_defect": "most", "chemical_potentials_from_elements_at_0_K_eV": {"H": -1.11}, "in_equilibrium_with": ["elemental Cu", "solid Ba(OH)₂ from the Materials Project"]}, "unpaired_electrons": {"+1": 0, "0": 1, "-1": 0}, "capture_of_a_carrier": {"charge_before": 0, "captures": "hole", "zero_phonon_line_eV": 1.72, "relaxation_energy_eV": 0.94, "mean_phonon_energy_meV": null, "huang_rhys_factor": null, "classical_barrier_to_nonradiative_capture_eV": null, "emission_peak_if_radiative_eV": 0.78, "emission_width_at_300_K_eV": 0.55}}, "ground_state": {"method": "r²SCAN", "program": "our DFT code", "energy_above_hull_meV_per_atom": 0, "magnetic_order": "none"}, "notes_on_the_results": {"notes": ["Aligned by the mean electrostatic potential, HSE06's valence-band top lies 0.84 eV below r²SCAN's, and its conduction-band bottom 0.18 eV above r²SCAN's, whose gap is 1.56 eV with the supercell's settings. Unless it is said below, a deep level stays put while those edges move, so its depth changes by that edge's shift.", "At a charge of +1, it has 1 O at 0.98 Å, and one Cu atom has moved 1.5 Å away from it. At a charge of 0, with one unpaired electron and 57% of the atoms' spin on two Cu, it has 2 Cu at 1.65 Å. At a charge of −1, it has 2 Cu at 1.68 Å and 1 Ba at 2.45 Å.", "From H₂ gas at 1000 K and 1 bar, whatever else that would form, H⁺ costs 0.08 eV with the Fermi level at the valence-band top.", "At a charge of 0 the defect can capture a hole from the valence-band top, which frees 1.72 eV. The atoms then rearrange, by 15.8 amu^½ Å in mass-weighted distance, and give 0.94 eV to phonons, so the emission peaks at 0.78 eV. Of that relaxation, 0.19 eV is the correction for the cell's size, mostly for the ions' polarisation beyond it. The motion and its forces are only those within the cell. An atom moves by 1.5 Å or more, so that distance is too long if a like site lies nearer. By the forces that set off that motion, the phonons' mean energy is 31 meV, and so the Huang–Rhys factor is 30. That makes the band 0.40 eV wide at half its height in the cold, and 0.55 eV at 300 K. The two states' parabolas cross 0.16 eV up, which is the classical barrier to capture without light. Any error in HSE06's gap passes into these energies. One pair of parabolas doesn't describe so long a move, so the phonons' energy, the Huang–Rhys factor and the barrier can't be trusted. In our tests in GaN, this method's emission peaks were 0.15 to 0.9 eV too low.", "The charge 0 is stable by only 0.11 eV, which is within this method's error, so it may not be stable at all. Only its likeliest places were calculated, so a lower one may have been missed. Only the nearest neighbours are listed, so longer bonds may be left out. HSE06 often makes so wide a gap too narrow, by a few tenths of an eV or, in the widest, by over 2 eV, so levels may lie further from one edge or both than is given, and one just inside the true gap may be missed. The edges' error also passes into the formation energies of charged states, and of those with a shallow or localised carrier."]}, "run_times": {"this_property": ["Our DFT code, r²SCAN single point (10 atoms, 75 k-points): 9 s on 4 vCPUs (Intel Xeon Platinum 8259CL).", "Our DFT code, HSE06 single point (10 atoms, 75 k-points): 19 s on 16 vCPUs (AMD EPYC).", "Our DFT code, r²SCAN single point with band energies (10 atoms, 5×5×5 k-mesh, bands at 4 k-points): 8 s on 4 vCPUs (AMD EPYC).", "Our DFT code, r²SCAN DFPT Γ-point phonons, permittivity and Born charges with their ground state (10 atoms, 5×5×5 k-mesh, 5×5×5 k-mesh for the density and further k-points of its own for the field's response): 31 s on 16 vCPUs (AMD EPYC).", "pydefect, finite-size charge corrections, 12 runs: 2 to 3 s each on 4 vCPUs (AMD EPYC), summing to 28 s.", "Its runs, timed or not, include those on the perfect crystal, and any on an element, but not those behind its hull of competing phases."]}}